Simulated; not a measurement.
{"formula": "ScAuGa5", "space_group": "P4/mmm", "property": "Mössbauer parameters", "of": {"nucleus": "197Au"}, "method": {"name": "r²SCAN", "program": "dft", "known_error": "Those of linear gold(I) were 11 to 38% too small, and those of square-planar gold(III) up to 1.9 mm/s off, most of all where the measured one is near zero."}, "notes": ["Spin–orbit coupling is left out, which can move the gradients at and beside Au. In our tests it moved some heavy elements' by next to nothing, and Bi's in Bi₂Se₃ by over half.", "The line was fitted to shifts from −1.47 to +2.45 mm/s, so one outside that range may be further off."], "values": {"sites": {"Au": {"isomer_shift_mm_per_s": null, "quadrupole_splitting_mm_per_s": 0.34, "Vzz_1e21_V_per_m2": 3.23, "asymmetry": 0, "Vzz_axis": "along c"}}}, "structure": {"cell": {"a": 4.345, "c": 6.699}, "sites": [["Sc", "1a", 0, 0, 0], ["Au", "1b", 0, 0, 0.5], ["Ga", "1c", 0.5, 0.5, 0], ["Ga", "4i", 0, 0.5, 0.2786]], "relaxed_in": "r²SCAN", "starting_structure": "a calculated one from the Alexandria database"}, "ground_state": {"method": "r²SCAN", "program": "dft", "energy_above_hull_meV_per_atom": 94, "magnetic_order": "none"}, "notes_on_the_results": {"notes": ["The parameters are for atoms at rest. Velocities are for the γ ray of 77.3 keV. The splitting has the sign of eQVzz, for the ground level's tabulated quadrupole moment Q of +547 mb (Stone, IAEA, INDC(NDS)-0833, 2021).", "At Au the isomer shift comes out as +3.14 mm/s.", "At Au, a coarser mesh of k-points changes the quadrupole splitting by 0.05 mm/s.", "By Löwdin's projections in the DFT code, Au's d orbitals hold 9.48 electrons, and dxy + dx²−y² − (dxz + dyz)/2 − dz² is −0.01, with z along the axis of Vzz. These counts move charge from anions to cations, so they compare only between sites with like neighbours, and to about 0.03 electron. A positive imbalance makes Vzz more positive, but uneven p orbitals, which aren't counted, often outweigh it.", "The isomer shift is against a source in Pt, from the density at the nucleus by a straight line that is fitted to the measured shifts of 12 sites. It misses those by nearly a fifth of their range, so the shift isn't given as a value."]}, "run_times": {"this_property": ["r²SCAN single point with electric field gradients (7 atoms, 3,072 k-points): 65 s on 4 vCPUs (Intel Xeon).", "r²SCAN single point with electric field gradients on a coarser k-mesh as a check (7 atoms, 1,452 k-points): 25 s on 4 vCPUs (Intel Xeon).", "r²SCAN single point (7 atoms, 640 k-points): 11 s on 4 vCPUs (AMD EPYC).", "Together these used 6.7 vCPU-minutes."]}}